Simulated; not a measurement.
{"material": "amorphous Al₂O₃ on GaN", "family": "amorphous insulators on GaN and silicon carbide", "design": {"channel": "GaN", "host": "Al", "guest": "Al", "share": 0.1, "nitrogen": 0}, "what": "one periodic stack of amorphous Al₂O₃ and GaN(0001), with two interfaces", "formula": "Al52Ga120H18N120O87", "method": "Quenched from the melt with the learned potential PET-MAD, and partly relaxed in r²SCAN with the channel's inner planes held. The barriers use this stack's line-up, HSE06 edges for the channel, and dielectric-dependent PBE0 edges for the vibrating glass. The channel is two mirrored halves, whose backs are capped with hydrogen and face each other across a gap.", "check_against_measurements": {"summary": "Barriers for holes were compared with 18 photoemission values from three groups, mostly of simple oxides on GaN. A change of insulator within one group's values was 0.63 eV off, against 1.03 eV for predicting no change, but among the metal oxides alone it was hardly better than predicting no change. Barriers for electrons failed the same check (1.6 eV off, no better than no change), and oxynitrides, the interface's own dipole and the other properties are unchecked.", "properties": {"barrier for holes": {"bar": "missed, with an error in a change of 0.63 eV, where 0.5 was allowed and predicting no change gives 1.03", "least_change_taken_as_resolved": "0.65 eV"}}, "failed": {"barrier for electrons": "an error in a change of 1.63 eV, against a bar of 0.50 and 1.60 for predicting no change"}}, "caveats": ["The hybrid's gaps of these glasses can miss those of real films by about 2 eV either way. Silica's is 9.9 eV against a measured 8.9 (Afanas'ev and Stesmans, 2000), and MgO's barriers on GaN are 2.3 eV for holes and 0.1 for electrons, against a measured 1.2 and 2.8 (Supardan and colleagues, 2019)."], "caution": "Some of these results are doubtful; see the notes after them.", "against_photoemission": "In this design's mean, the insulator's conduction edge over the channel's valence edge is 0.30 eV above the median of 3 series of measurements (whose values span 0.8 eV), and the barrier for holes is within 0.1 eV of the median of 2 series of measurements (whose values span 0.8 eV).", "quench_ps": 13.8, "barriers_ev": {"electrons": 2.244, "holes": 1.851}, "r2scan_gap_at_one_k_point_ev": 1.986, "largest_force_left_ev_angstrom": 0.108, "structure_from_learned_potential": {"lattice_angstrom": [[9.567, 5.524, 0.0], [-9.567, 5.524, 0.0], [0.0, 0.0, 45.816]], "sites_fractional": [["Ga", 0.9988, 0.5026, 0.6087], ["Ga", 0.1634, 0.8332, 0.61], ["Ga", 0.9939, 0.9945, 0.6126], ["Ga", 0.1639, 0.3303, 0.6125], ["Ga", 0.3291, 0.6657, 0.6131], ["Ga", 0.3259, 0.1617, 0.6105], ["Ga", 0.4951, 0.495, 0.6117], ["Ga", 0.6582, 0.8304, 0.6118], ["Ga", 0.4999, 0.9993, 0.614], ["Ga", 0.6624, 0.329, 0.6086], ["Ga", 0.824, 0.6571, 0.6132], ["Ga", 0.8366, 0.1753, 0.6146], ["N", 0.1683, 0.6687, 0.5975], ["N", 0.3338, 0.9987, 0.5983], ["N", 0.1578, 0.1616, 0.5976], ["N", 0.3301, 0.5, 0.5992], ["N", 0.4941, 0.8305, 0.5987], ["N", 0.4938, 0.3279, 0.5971], ["N", 0.6615, 0.6644, 0.5984], ["N", 0.8282, 0.0011, 0.6005], ["N", 0.6663, 0.1627, 0.5984], ["N", 0.8294, 0.4992, 0.5966], ["N", 0.9916, 0.826, 0.5983], ["N", 0.0022, 0.3358, 0.5976], ["Ga", 0.1678, 0.6672, 0.555], ["Ga", 0.3345, 0.0002, 0.5556], ["Ga", 0.1652, 0.1661, 0.5554], ["Ga", 0.3327, 0.5002, 0.5561], ["Ga", 0.499, 0.833, 0.5559], ["Ga", 0.499, 0.3327, 0.5549], ["Ga", 0.6664, 0.6664, 0.5558], ["Ga", 0.8329, 0.0009, 0.5566], ["Ga", 0.667, 0.1652, 0.5558], ["Ga", 0.833, 0.5009, 0.5546], ["Ga", 0.9983, 0.8321, 0.5557], ["Ga", 0.0003, 0.3328, 0.5554], ["N", 0.0, 0.5, 0.5417], ["N", 0.1667, 0.8333, 0.5417], ["N", 0.0, 0.0, 0.5417], ["N", 0.1667, 0.3333, 0.5417], ["N", 0.3333, 0.6667, 0.5417], ["N", 0.3333, 0.1667, 0.5417], ["N", 0.5, 0.5, 0.5417], ["N", 0.6667, 0.8333, 0.5417], ["N", 0.5, 0.0, 0.5417], ["N", 0.6667, 0.3333, 0.5417], ["N", 0.8333, 0.6667, 0.5417], ["N", 0.8333, 0.1667, 0.5417], ["Ga", 0.0, 0.5, 0.499], ["Ga", 0.1667, 0.8333, 0.499], ["Ga", 0.0, 0.0, 0.499], ["Ga", 0.1667, 0.3333, 0.499], ["Ga", 0.3333, 0.6667, 0.499], ["Ga", 0.3333, 0.1667, 0.499], ["Ga", 0.5, 0.5, 0.499], ["Ga", 0.6667, 0.8333, 0.499], ["Ga", 0.5, 0.0, 0.499], ["Ga", 0.6667, 0.3333, 0.499], ["Ga", 0.8333, 0.6667, 0.499], ["Ga", 0.8333, 0.1667, 0.499], ["N", 0.1667, 0.6667, 0.4851], ["N", 0.3333, 1.0, 0.4851], ["N", 0.1667, 0.1667, 0.4851], ["N", 0.3333, 0.5, 0.4851], ["N", 0.5, 0.8333, 0.4851], ["N", 0.5, 0.3333, 0.4851], ["N", 0.6667, 0.6667, 0.4851], ["N", 0.8333, 1.0, 0.4851], ["N", 0.6667, 0.1667, 0.4851], ["N", 0.8333, 0.5, 0.4851], ["N", 0.0, 0.8333, 0.4851], ["N", 1.0, 0.3333, 0.4851], ["Ga", 0.1667, 0.6667, 0.4423], ["Ga", 0.3333, 1.0, 0.4423], ["Ga", 0.1667, 0.1667, 0.4423], ["Ga", 0.3333, 0.5, 0.4423], ["Ga", 0.5, 0.8333, 0.4423], ["Ga", 0.5, 0.3333, 0.4423], ["Ga", 0.6667, 0.6667, 0.4423], ["Ga", 0.8333, 1.0, 0.4423], ["Ga", 0.6667, 0.1667, 0.4423], ["Ga", 0.8333, 0.5, 0.4423], ["Ga", 0.0, 0.8333, 0.4423], ["Ga", 1.0, 0.3333, 0.4423], ["N", 0.0, 0.5, 0.4284], ["N", 0.1667, 0.8333, 0.4284], ["N", 0.0, 0.0, 0.4284], ["N", 0.1667, 0.3333, 0.4284], ["N", 0.3333, 0.6667, 0.4284], ["N", 0.3333, 0.1667, 0.4284], ["N", 0.5, 0.5, 0.4284], ["N", 0.6667, 0.8333, 0.4284], ["N", 0.5, 0.0, 0.4284], ["N", 0.6667, 0.3333, 0.4284], ["N", 0.8333, 0.6667, 0.4284], ["N", 0.8333, 0.1667, 0.4284], ["Ga", 0.0, 0.5, 0.3856], ["Ga", 0.1667, 0.8333, 0.3856], ["Ga", 0.0, 0.0, 0.3856], ["Ga", 0.1667, 0.3333, 0.3856], ["Ga", 0.3333, 0.6667, 0.3856], ["Ga", 0.3333, 0.1667, 0.3856], ["Ga", 0.5, 0.5, 0.3856], ["Ga", 0.6667, 0.8333, 0.3856], ["Ga", 0.5, 0.0, 0.3856], ["Ga", 0.6667, 0.3333, 0.3856], ["Ga", 0.8333, 0.6667, 0.3856], ["Ga", 0.8333, 0.1667, 0.3856], ["N", 0.1667, 0.6667, 0.3717], ["N", 0.3333, 1.0, 0.3717], ["N", 0.1667, 0.1667, 0.3717], ["N", 0.3333, 0.5, 0.3717], ["N", 0.5, 0.8333, 0.3717], ["N", 0.5, 0.3333, 0.3717], ["N", 0.6667, 0.6667, 0.3717], ["N", 0.8333, 1.0, 0.3717], ["N", 0.6667, 0.1667, 0.3717], ["N", 0.8333, 0.5, 0.3717], ["N", 0.0, 0.8333, 0.3717], ["N", 1.0, 0.3333, 0.3717], ["H", 0.3333, 1.0, 0.3494], ["H", 0.1667, 0.1667, 0.3494], ["H", 0.3333, 0.5, 0.3494], ["H", 0.5, 0.8333, 0.3494], ["H", 0.6667, 0.6667, 0.3494], ["H", 0.6667, 0.1667, 0.3494], ["H", 0.8333, 0.5, 0.3494], ["H", 0.0, 0.8333, 0.3494], ["H", 1.0, 0.3333, 0.3494], ["Ga", 0.0005, 0.4927, 0.0006], ["Ga", 0.1776, 0.8375, 0.0058], ["Ga", 0.0075, 0.9964, 0.0013], ["Ga", 0.1739, 0.3333, 0.0011], ["Ga", 0.3355, 0.6665, 0.0007], ["Ga", 0.3428, 0.1664, 0.9997], ["Ga", 0.5029, 0.5032, 0.9996], ["Ga", 0.6703, 0.8301, 0.9976], ["Ga", 0.502, 0.9994, 0.9961], ["Ga", 0.6648, 0.3393, 0.9986], ["Ga", 0.8461, 0.6696, 0.0004], ["Ga", 0.8428, 0.1669, 0.9982], ["N", 0.1661, 0.661, 0.0146], ["N", 0.3471, 0.0047, 0.0161], ["N", 0.1728, 0.1651, 0.0134], ["N", 0.3377, 0.5023, 0.0149], ["N", 0.5065, 0.8343, 0.0125], ["N", 0.5032, 0.3396, 0.0148], ["N", 0.6758, 0.6682, 0.0125], ["N", 0.8358, 0.9972, 0.0128], ["N", 0.672, 0.1695, 0.0097], ["N", 0.8367, 0.4986, 0.0141], ["N", 0.0064, 0.833, 0.0163], ["N", 0.004, 0.3295, 0.0146], ["Ga", 0.1663, 0.6647, 0.0572], ["Ga", 0.3368, 0.0022, 0.0575], ["Ga", 0.1681, 0.1665, 0.0564], ["Ga", 0.3342, 0.5004, 0.0569], ["Ga", 0.5014, 0.8343, 0.0557], ["Ga", 0.5006, 0.3345, 0.0567], ["Ga", 0.6677, 0.667, 0.0559], ["Ga", 0.833, 0.9994, 0.056], ["Ga", 0.6669, 0.1668, 0.0548], ["Ga", 0.8334, 0.4996, 0.0565], ["Ga", 0.9999, 0.833, 0.0579], ["Ga", 0.0002, 0.3325, 0.0568], ["N", 0.0, 0.5, 0.0707], ["N", 0.1667, 0.8333, 0.0707], ["N", 0.0, 0.0, 0.0707], ["N", 0.1667, 0.3333, 0.0707], ["N", 0.3333, 0.6667, 0.0707], ["N", 0.3333, 0.1667, 0.0707], ["N", 0.5, 0.5, 0.0707], ["N", 0.6667, 0.8333, 0.0707], ["N", 0.5, 0.0, 0.0707], ["N", 0.6667, 0.3333, 0.0707], ["N", 0.8333, 0.6667, 0.0707], ["N", 0.8333, 0.1667, 0.0707], ["Ga", 0.0, 0.5, 0.1134], ["Ga", 0.1667, 0.8333, 0.1134], ["Ga", 0.0, 0.0, 0.1134], ["Ga", 0.1667, 0.3333, 0.1134], ["Ga", 0.3333, 0.6667, 0.1134], ["Ga", 0.3333, 0.1667, 0.1134], ["Ga", 0.5, 0.5, 0.1134], ["Ga", 0.6667, 0.8333, 0.1134], ["Ga", 0.5, 0.0, 0.1134], ["Ga", 0.6667, 0.3333, 0.1134], ["Ga", 0.8333, 0.6667, 0.1134], ["Ga", 0.8333, 0.1667, 0.1134], ["N", 0.1667, 0.6667, 0.1273], ["N", 0.3333, 1.0, 0.1273], ["N", 0.1667, 0.1667, 0.1273], ["N", 0.3333, 0.5, 0.1273], ["N", 0.5, 0.8333, 0.1273], ["N", 0.5, 0.3333, 0.1273], ["N", 0.6667, 0.6667, 0.1273], ["N", 0.8333, 1.0, 0.1273], ["N", 0.6667, 0.1667, 0.1273], ["N", 0.8333, 0.5, 0.1273], ["N", 0.0, 0.8333, 0.1273], ["N", 1.0, 0.3333, 0.1273], ["Ga", 0.1667, 0.6667, 0.1701], ["Ga", 0.3333, 1.0, 0.1701], ["Ga", 0.1667, 0.1667, 0.1701], ["Ga", 0.3333, 0.5, 0.1701], ["Ga", 0.5, 0.8333, 0.1701], ["Ga", 0.5, 0.3333, 0.1701], ["Ga", 0.6667, 0.6667, 0.1701], ["Ga", 0.8333, 1.0, 0.1701], ["Ga", 0.6667, 0.1667, 0.1701], ["Ga", 0.8333, 0.5, 0.1701], ["Ga", 0.0, 0.8333, 0.1701], ["Ga", 1.0, 0.3333, 0.1701], ["N", 0.0, 0.5, 0.184], ["N", 0.1667, 0.8333, 0.184], ["N", 0.0, 0.0, 0.184], ["N", 0.1667, 0.3333, 0.184], ["N", 0.3333, 0.6667, 0.184], ["N", 0.3333, 0.1667, 0.184], ["N", 0.5, 0.5, 0.184], ["N", 0.6667, 0.8333, 0.184], ["N", 0.5, 0.0, 0.184], ["N", 0.6667, 0.3333, 0.184], ["N", 0.8333, 0.6667, 0.184], ["N", 0.8333, 0.1667, 0.184], ["Ga", 0.0, 0.5, 0.2267], ["Ga", 0.1667, 0.8333, 0.2267], ["Ga", 0.0, 0.0, 0.2267], ["Ga", 0.1667, 0.3333, 0.2267], ["Ga", 0.3333, 0.6667, 0.2267], ["Ga", 0.3333, 0.1667, 0.2267], ["Ga", 0.5, 0.5, 0.2267], ["Ga", 0.6667, 0.8333, 0.2267], ["Ga", 0.5, 0.0, 0.2267], ["Ga", 0.6667, 0.3333, 0.2267], ["Ga", 0.8333, 0.6667, 0.2267], ["Ga", 0.8333, 0.1667, 0.2267], ["N", 0.1667, 0.6667, 0.2407], ["N", 0.3333, 1.0, 0.2407], ["N", 0.1667, 0.1667, 0.2407], ["N", 0.3333, 0.5, 0.2407], ["N", 0.5, 0.8333, 0.2407], ["N", 0.5, 0.3333, 0.2407], ["N", 0.6667, 0.6667, 0.2407], ["N", 0.8333, 1.0, 0.2407], ["N", 0.6667, 0.1667, 0.2407], ["N", 0.8333, 0.5, 0.2407], ["N", 0.0, 0.8333, 0.2407], ["N", 1.0, 0.3333, 0.2407], ["H", 0.3333, 1.0, 0.263], ["H", 0.1667, 0.1667, 0.263], ["H", 0.3333, 0.5, 0.263], ["H", 0.5, 0.8333, 0.263], ["H", 0.6667, 0.6667, 0.263], ["H", 0.6667, 0.1667, 0.263], ["H", 0.8333, 0.5, 0.263], ["H", 0.0, 0.8333, 0.263], ["H", 1.0, 0.3333, 0.263], ["Al", 0.3265, 0.2976, 0.8789], ["O", 0.8453, 0.0892, 0.8501], ["O", 0.454, 0.6255, 0.9137], ["O", 0.5563, 0.1606, 0.7119], ["Al", 0.9829, 0.9115, 0.891], ["Al", 0.4866, 0.7624, 0.6756], ["O", 0.6663, 0.0674, 0.8977], ["O", 0.8895, 0.6289, 0.793], ["Al", 0.0537, 0.6599, 0.7788], ["O", 0.2064, 0.8701, 0.967], ["Al", 0.26, 0.1405, 0.8217], ["O", 0.9046, 0.002, 0.9086], ["Al", 0.4549, 0.4669, 0.8191], ["O", 0.1565, 0.6345, 0.8038], ["O", 0.359, 0.145, 0.7513], ["O", 0.9337, 0.2757, 0.9033], ["O", 0.5101, 0.6526, 0.7056], ["O", 0.8819, 0.3655, 0.805], ["O", 0.0557, 0.0672, 0.7457], ["O", 0.991, 0.9519, 0.9616], ["Al", 0.8492, 0.3852, 0.6667], ["Al", 0.4452, 0.6119, 0.8755], ["Al", 0.4328, 0.3195, 0.7655], ["Al", 0.5208, 0.0314, 0.9208], ["Al", 0.9475, 0.3654, 0.7708], ["O", 0.822, 0.3421, 0.7433], ["O", 0.8931, 0.6291, 0.7368], ["O", 0.1479, 0.2863, 0.8772], ["O", 0.6713, 0.4077, 0.9601], ["O", 0.476, 0.8681, 0.7041], ["O", 0.4859, 0.5389, 0.9604], ["O", 0.826, 0.4608, 0.9087], ["O", 0.0932, 0.103, 0.8083], ["O", 0.2143, 0.8149, 0.8577], ["O", 0.2831, 0.1425, 0.6498], ["Al", 0.1736, 0.9804, 0.6708], ["O", 0.8145, 0.8134, 0.8178], ["O", 0.124, 0.9442, 0.9134], ["Al", 0.6688, 0.7657, 0.726], ["O", 0.7007, 0.8312, 0.9551], ["Al", 0.5403, 0.8351, 0.8327], ["O", 0.3457, 0.5213, 0.8057], ["O", 0.1631, 0.8324, 0.6507], ["O", 0.311, 0.1613, 0.8572], ["O", 0.8461, 0.0187, 0.7917], ["O", 0.8817, 0.2473, 0.6523], ["Al", 0.3047, 0.9815, 0.7699], ["O", 0.5194, 0.9851, 0.6531], ["O", 0.6268, 0.5406, 0.8031], ["O", 0.5806, 0.7606, 0.8601], ["O", 0.1657, 0.4738, 0.9194], ["Al", 0.6077, 0.6639, 0.934], ["O", 0.6121, 0.4044, 0.7521], ["O", 0.9715, 0.9459, 0.6522], ["O", 0.9494, 0.4336, 0.9605], ["O", 0.1155, 0.7131, 0.9254], ["O", 0.0964, 0.6739, 0.7028], ["Al", 0.0241, 0.338, 0.9413], ["O", 0.7948, 0.5355, 0.8496], ["O", 0.177, 0.3242, 0.6531], ["Al", 0.0526, 0.7777, 0.7249], ["O", 0.4821, 0.336, 0.6938], ["Al", 0.7587, 0.2736, 0.9013], ["O", 0.0471, 0.2829, 0.7618], ["O", 0.715, 0.638, 0.9103], ["O", 0.319, 0.0049, 0.6931], ["Al", 0.9786, 0.0057, 0.7111], ["O", 0.7493, 0.2761, 0.862], ["Al", 0.8651, 0.9881, 0.9458], ["Al", 0.5047, 0.2966, 0.9375], ["Al", 0.6308, 0.449, 0.6702], ["O", 0.4798, 0.4516, 0.6508], ["Al", 0.6749, 0.3229, 0.7263], ["O", 0.4841, 0.9551, 0.9564], ["O", 0.3374, 0.383, 0.7466], ["O", 0.9939, 0.1651, 0.7022], ["Al", 0.1695, 0.8253, 0.8948], ["Al", 0.3473, 0.6656, 0.7924], ["O", 0.8062, 0.8575, 0.7018], ["Al", 0.7862, 0.6423, 0.8218], ["Al", 0.3533, 0.5336, 0.7284], ["O", 0.8928, 0.1556, 0.9583], ["O", 0.999, 0.5389, 0.6482], ["O", 0.7215, 0.7131, 0.7572], ["O", 0.3637, 0.7749, 0.8249], ["Al", 0.3825, 0.1676, 0.712], ["O", 0.0545, 0.5356, 0.7546], ["O", 0.3874, 0.2948, 0.8026], ["Al", 0.9182, 0.9964, 0.8279], ["Al", 0.848, 0.5065, 0.9462], ["Al", 0.1216, 0.4368, 0.8829], ["O", 0.2311, 0.1853, 0.7015], ["O", 0.4286, 0.9367, 0.7651], ["Al", 0.0115, 0.1235, 0.7771], ["Al", 0.3579, 0.9305, 0.8352], ["Al", 0.9527, 0.5054, 0.722], ["O", 0.7631, 0.4404, 0.696], ["O", 0.7709, 0.6392, 0.6546], ["Al", 0.0592, 0.836, 0.9462], ["O", 0.5452, 0.0002, 0.8402], ["Al", 0.8123, 0.591, 0.8878], ["Al", 0.8042, 0.809, 0.6651], ["O", 0.3963, 0.1788, 0.9629], ["O", 0.3685, 0.6682, 0.7524], ["Al", 0.1521, 0.2603, 0.7288], ["O", 0.3171, 0.6815, 0.6561], ["O", 0.01, 0.0114, 0.8605], ["O", 0.6871, 0.3502, 0.648], ["O", 0.9644, 0.7502, 0.8816], ["Al", 0.6973, 0.0983, 0.8602], ["O", 0.4373, 0.4595, 0.8581], ["O", 0.0544, 0.9022, 0.7014], ["O", 0.4115, 0.3347, 0.9121], ["O", 0.1796, 0.3635, 0.9618], ["O", 0.5903, 0.2154, 0.9195], ["Al", 0.8658, 0.4174, 0.8397], ["Al", 0.4817, 0.0163, 0.688], ["O", 0.0315, 0.4965, 0.8575], ["Al", 0.192, 0.647, 0.8429], ["O", 0.1407, 0.8302, 0.7592], ["Al", 0.9697, 0.1399, 0.8809], ["Al", 0.7191, 0.8431, 0.7827], ["O", 0.2766, 0.5832, 0.8667], ["Al", 0.2925, 0.8031, 0.9438], ["O", 0.3161, 0.6676, 0.9604], ["O", 0.6579, 0.8913, 0.7466], ["O", 0.5562, 0.7907, 0.7974], ["Al", 0.1482, 0.6769, 0.6667], ["Al", 0.3189, 0.5223, 0.9417], ["Al", 0.0447, 0.3084, 0.6792], ["Al", 0.3237, 0.3052, 0.6704], ["O", 0.9718, 0.4037, 0.6944], ["O", 0.2991, 0.0074, 0.8085], ["O", 0.3542, 0.8998, 0.9089], ["O", 0.9048, 0.6759, 0.9607], ["O", 0.2122, 0.4195, 0.7059], ["Al", 0.4839, 0.8519, 0.7434], ["O", 0.642, 0.8042, 0.6535], ["Al", 0.7519, 0.5738, 0.7655]]}, "structure_after_r2scan": {"lattice_angstrom": [[9.567, 5.524, 0.0], [-9.567, 5.524, 0.0], [0.0, 0.0, 45.816]], "sites_fractional": [["Ga", 0.9976, 0.5033, 0.6094], ["Ga", 0.1627, 0.8339, 0.6108], ["Ga", 0.9932, 0.9951, 0.6132], ["Ga", 0.1628, 0.3307, 0.6133], ["Ga", 0.3282, 0.6664, 0.6136], ["Ga", 0.3251, 0.1625, 0.6112], ["Ga", 0.4944, 0.4957, 0.6122], ["Ga", 0.6572, 0.831, 0.6125], ["Ga", 0.4994, 0.0004, 0.6144], ["Ga", 0.6617, 0.3301, 0.6093], ["Ga", 0.8237, 0.6585, 0.6138], ["Ga", 0.8356, 0.1762, 0.6152], ["N", 0.1673, 0.6694, 0.5978], ["N", 0.3328, 0.9994, 0.5986], ["N", 0.1572, 0.1624, 0.598], ["N", 0.3291, 0.5004, 0.5995], ["N", 0.4935, 0.8311, 0.599], ["N", 0.4929, 0.3285, 0.5974], ["N", 0.6611, 0.6652, 0.5987], ["N", 0.8273, 0.0018, 0.6008], ["N", 0.6659, 0.1641, 0.5987], ["N", 0.8288, 0.5004, 0.5969], ["N", 0.9915, 0.8269, 0.5986], ["N", 0.0016, 0.3369, 0.598], ["Ga", 0.1678, 0.6673, 0.5554], ["Ga", 0.3344, 0.0003, 0.5559], ["Ga", 0.165, 0.1661, 0.5558], ["Ga", 0.3326, 0.5002, 0.5564], ["Ga", 0.4989, 0.833, 0.5562], ["Ga", 0.4989, 0.3327, 0.5553], ["Ga", 0.6664, 0.6664, 0.5561], ["Ga", 0.8328, 0.001, 0.5569], ["Ga", 0.6669, 0.1653, 0.5561], ["Ga", 0.8329, 0.5011, 0.555], ["Ga", 0.9982, 0.8321, 0.556], ["Ga", 0.0004, 0.3329, 0.5558], ["N", 0.0, 0.5, 0.5417], ["N", 0.1667, 0.8333, 0.5417], ["N", 0.0, 0.0, 0.5417], ["N", 0.1667, 0.3333, 0.5417], ["N", 0.3333, 0.6667, 0.5417], ["N", 0.3333, 0.1667, 0.5417], ["N", 0.5, 0.5, 0.5417], ["N", 0.6667, 0.8333, 0.5417], ["N", 0.5, 0.0, 0.5417], ["N", 0.6667, 0.3333, 0.5417], ["N", 0.8333, 0.6667, 0.5417], ["N", 0.8333, 0.1667, 0.5417], ["Ga", 0.0, 0.5, 0.499], ["Ga", 0.1667, 0.8333, 0.499], ["Ga", 0.0, 0.0, 0.499], ["Ga", 0.1667, 0.3333, 0.499], ["Ga", 0.3333, 0.6667, 0.499], ["Ga", 0.3333, 0.1667, 0.499], ["Ga", 0.5, 0.5, 0.499], ["Ga", 0.6667, 0.8333, 0.499], ["Ga", 0.5, 0.0, 0.499], ["Ga", 0.6667, 0.3333, 0.499], ["Ga", 0.8333, 0.6667, 0.499], ["Ga", 0.8333, 0.1667, 0.499], ["N", 0.1667, 0.6667, 0.4851], ["N", 0.3333, 1.0, 0.4851], ["N", 0.1667, 0.1667, 0.4851], ["N", 0.3333, 0.5, 0.4851], ["N", 0.5, 0.8333, 0.4851], ["N", 0.5, 0.3333, 0.4851], ["N", 0.6667, 0.6667, 0.4851], ["N", 0.8333, 1.0, 0.4851], ["N", 0.6667, 0.1667, 0.4851], ["N", 0.8333, 0.5, 0.4851], ["N", 0.0, 0.8333, 0.4851], ["N", 1.0, 0.3333, 0.4851], ["Ga", 0.1667, 0.6667, 0.4423], ["Ga", 0.3333, 1.0, 0.4423], ["Ga", 0.1667, 0.1667, 0.4423], ["Ga", 0.3333, 0.5, 0.4423], ["Ga", 0.5, 0.8333, 0.4423], ["Ga", 0.5, 0.3333, 0.4423], ["Ga", 0.6667, 0.6667, 0.4423], ["Ga", 0.8333, 1.0, 0.4423], ["Ga", 0.6667, 0.1667, 0.4423], ["Ga", 0.8333, 0.5, 0.4423], ["Ga", 0.0, 0.8333, 0.4423], ["Ga", 1.0, 0.3333, 0.4423], ["N", 0.0, 0.5, 0.4284], ["N", 0.1667, 0.8333, 0.4284], ["N", 0.0, 0.0, 0.4284], ["N", 0.1667, 0.3333, 0.4284], ["N", 0.3333, 0.6667, 0.4284], ["N", 0.3333, 0.1667, 0.4284], ["N", 0.5, 0.5, 0.4284], ["N", 0.6667, 0.8333, 0.4284], ["N", 0.5, 0.0, 0.4284], ["N", 0.6667, 0.3333, 0.4284], ["N", 0.8333, 0.6667, 0.4284], ["N", 0.8333, 0.1667, 0.4284], ["Ga", 0.0, 0.5, 0.3856], ["Ga", 0.1667, 0.8333, 0.3856], ["Ga", 0.0, 0.0, 0.3856], ["Ga", 0.1667, 0.3333, 0.3856], ["Ga", 0.3333, 0.6667, 0.3856], ["Ga", 0.3333, 0.1667, 0.3856], ["Ga", 0.5, 0.5, 0.3856], ["Ga", 0.6667, 0.8333, 0.3856], ["Ga", 0.5, 0.0, 0.3856], ["Ga", 0.6667, 0.3333, 0.3856], ["Ga", 0.8333, 0.6667, 0.3856], ["Ga", 0.8333, 0.1667, 0.3856], ["N", 0.1667, 0.6667, 0.3717], ["N", 0.3333, 1.0, 0.3717], ["N", 0.1667, 0.1667, 0.3717], ["N", 0.3333, 0.5, 0.3717], ["N", 0.5, 0.8333, 0.3717], ["N", 0.5, 0.3333, 0.3717], ["N", 0.6667, 0.6667, 0.3717], ["N", 0.8333, 1.0, 0.3717], ["N", 0.6667, 0.1667, 0.3717], ["N", 0.8333, 0.5, 0.3717], ["N", 0.0, 0.8333, 0.3717], ["N", 1.0, 0.3333, 0.3717], ["H", 0.3333, 1.0, 0.3494], ["H", 0.1667, 0.1667, 0.3494], ["H", 0.3333, 0.5, 0.3494], ["H", 0.5, 0.8333, 0.3494], ["H", 0.6667, 0.6667, 0.3494], ["H", 0.6667, 0.1667, 0.3494], ["H", 0.8333, 0.5, 0.3494], ["H", 0.0, 0.8333, 0.3494], ["H", 1.0, 0.3333, 0.3494], ["Ga", 0.9995, 0.4938, 0.0008], ["Ga", 0.1765, 0.8389, 0.0057], ["Ga", 0.0063, 0.9976, 0.0014], ["Ga", 0.1732, 0.3353, 0.0012], ["Ga", 0.3347, 0.6682, 0.0008], ["Ga", 0.3424, 0.1683, 0.9998], ["Ga", 0.502, 0.505, 0.9996], ["Ga", 0.6692, 0.8314, 0.9978], ["Ga", 0.5012, 0.0012, 0.9963], ["Ga", 0.664, 0.3411, 0.9987], ["Ga", 0.845, 0.6707, 0.0006], ["Ga", 0.8421, 0.1685, 0.9985], ["N", 0.1653, 0.6625, 0.0146], ["N", 0.346, 0.006, 0.0161], ["N", 0.1719, 0.1666, 0.0133], ["N", 0.337, 0.5041, 0.015], ["N", 0.5056, 0.8358, 0.0126], ["N", 0.5028, 0.3415, 0.0148], ["N", 0.6749, 0.6697, 0.0126], ["N", 0.835, 0.9984, 0.0129], ["N", 0.6715, 0.1713, 0.0099], ["N", 0.8361, 0.5, 0.0142], ["N", 0.0055, 0.8343, 0.0163], ["N", 0.0033, 0.331, 0.0147], ["Ga", 0.1662, 0.6648, 0.0571], ["Ga", 0.3368, 0.0024, 0.0574], ["Ga", 0.1681, 0.1667, 0.0563], ["Ga", 0.3341, 0.5005, 0.0569], ["Ga", 0.5013, 0.8345, 0.0557], ["Ga", 0.5005, 0.3347, 0.0566], ["Ga", 0.6676, 0.6671, 0.0559], ["Ga", 0.8329, 0.9994, 0.056], ["Ga", 0.6667, 0.1669, 0.0548], ["Ga", 0.8334, 0.4997, 0.0565], ["Ga", 0.9998, 0.8331, 0.0579], ["Ga", 0.0002, 0.3326, 0.0568], ["N", 0.0, 0.5, 0.0707], ["N", 0.1667, 0.8333, 0.0707], ["N", 0.0, 0.0, 0.0707], ["N", 0.1667, 0.3333, 0.0707], ["N", 0.3333, 0.6667, 0.0707], ["N", 0.3333, 0.1667, 0.0707], ["N", 0.5, 0.5, 0.0707], ["N", 0.6667, 0.8333, 0.0707], ["N", 0.5, 0.0, 0.0707], ["N", 0.6667, 0.3333, 0.0707], ["N", 0.8333, 0.6667, 0.0707], ["N", 0.8333, 0.1667, 0.0707], ["Ga", 0.0, 0.5, 0.1134], ["Ga", 0.1667, 0.8333, 0.1134], ["Ga", 0.0, 0.0, 0.1134], ["Ga", 0.1667, 0.3333, 0.1134], ["Ga", 0.3333, 0.6667, 0.1134], ["Ga", 0.3333, 0.1667, 0.1134], ["Ga", 0.5, 0.5, 0.1134], ["Ga", 0.6667, 0.8333, 0.1134], ["Ga", 0.5, 0.0, 0.1134], ["Ga", 0.6667, 0.3333, 0.1134], ["Ga", 0.8333, 0.6667, 0.1134], ["Ga", 0.8333, 0.1667, 0.1134], ["N", 0.1667, 0.6667, 0.1273], ["N", 0.3333, 1.0, 0.1273], ["N", 0.1667, 0.1667, 0.1273], ["N", 0.3333, 0.5, 0.1273], ["N", 0.5, 0.8333, 0.1273], ["N", 0.5, 0.3333, 0.1273], ["N", 0.6667, 0.6667, 0.1273], ["N", 0.8333, 1.0, 0.1273], ["N", 0.6667, 0.1667, 0.1273], ["N", 0.8333, 0.5, 0.1273], ["N", 0.0, 0.8333, 0.1273], ["N", 1.0, 0.3333, 0.1273], ["Ga", 0.1667, 0.6667, 0.1701], ["Ga", 0.3333, 1.0, 0.1701], ["Ga", 0.1667, 0.1667, 0.1701], ["Ga", 0.3333, 0.5, 0.1701], ["Ga", 0.5, 0.8333, 0.1701], ["Ga", 0.5, 0.3333, 0.1701], ["Ga", 0.6667, 0.6667, 0.1701], ["Ga", 0.8333, 1.0, 0.1701], ["Ga", 0.6667, 0.1667, 0.1701], ["Ga", 0.8333, 0.5, 0.1701], ["Ga", 0.0, 0.8333, 0.1701], ["Ga", 1.0, 0.3333, 0.1701], ["N", 0.0, 0.5, 0.184], ["N", 0.1667, 0.8333, 0.184], ["N", 0.0, 0.0, 0.184], ["N", 0.1667, 0.3333, 0.184], ["N", 0.3333, 0.6667, 0.184], ["N", 0.3333, 0.1667, 0.184], ["N", 0.5, 0.5, 0.184], ["N", 0.6667, 0.8333, 0.184], ["N", 0.5, 0.0, 0.184], ["N", 0.6667, 0.3333, 0.184], ["N", 0.8333, 0.6667, 0.184], ["N", 0.8333, 0.1667, 0.184], ["Ga", 0.0, 0.5, 0.2267], ["Ga", 0.1667, 0.8333, 0.2267], ["Ga", 0.0, 0.0, 0.2267], ["Ga", 0.1667, 0.3333, 0.2267], ["Ga", 0.3333, 0.6667, 0.2267], ["Ga", 0.3333, 0.1667, 0.2267], ["Ga", 0.5, 0.5, 0.2267], ["Ga", 0.6667, 0.8333, 0.2267], ["Ga", 0.5, 0.0, 0.2267], ["Ga", 0.6667, 0.3333, 0.2267], ["Ga", 0.8333, 0.6667, 0.2267], ["Ga", 0.8333, 0.1667, 0.2267], ["N", 0.1667, 0.6667, 0.2407], ["N", 0.3333, 1.0, 0.2407], ["N", 0.1667, 0.1667, 0.2407], ["N", 0.3333, 0.5, 0.2407], ["N", 0.5, 0.8333, 0.2407], ["N", 0.5, 0.3333, 0.2407], ["N", 0.6667, 0.6667, 0.2407], ["N", 0.8333, 1.0, 0.2407], ["N", 0.6667, 0.1667, 0.2407], ["N", 0.8333, 0.5, 0.2407], ["N", 0.0, 0.8333, 0.2407], ["N", 1.0, 0.3333, 0.2407], ["H", 0.3333, 1.0, 0.263], ["H", 0.1667, 0.1667, 0.263], ["H", 0.3333, 0.5, 0.263], ["H", 0.5, 0.8333, 0.263], ["H", 0.6667, 0.6667, 0.263], ["H", 0.6667, 0.1667, 0.263], ["H", 0.8333, 0.5, 0.263], ["H", 0.0, 0.8333, 0.263], ["H", 1.0, 0.3333, 0.263], ["Al", 0.3247, 0.3003, 0.8792], ["O", 0.8431, 0.0921, 0.8503], ["O", 0.4523, 0.6291, 0.9139], ["O", 0.5548, 0.1612, 0.7125], ["Al", 0.9825, 0.9151, 0.891], ["Al", 0.4841, 0.7628, 0.6761], ["O", 0.6653, 0.0709, 0.8978], ["O", 0.8872, 0.6305, 0.7933], ["Al", 0.051, 0.6601, 0.7793], ["O", 0.2049, 0.8722, 0.967], ["Al", 0.2581, 0.1424, 0.8222], ["O", 0.904, 0.0051, 0.9087], ["Al", 0.4526, 0.4686, 0.8195], ["O", 0.1538, 0.6352, 0.8043], ["O", 0.3567, 0.1461, 0.7518], ["O", 0.9315, 0.2781, 0.9035], ["O", 0.508, 0.6532, 0.7061], ["O", 0.8797, 0.3662, 0.8054], ["O", 0.0539, 0.0681, 0.7463], ["O", 0.9883, 0.9526, 0.9618], ["Al", 0.8478, 0.3863, 0.6675], ["Al", 0.4437, 0.6154, 0.8756], ["Al", 0.4313, 0.3206, 0.7662], ["Al", 0.5204, 0.035, 0.9209], ["Al", 0.9451, 0.3652, 0.7713], ["O", 0.8201, 0.3417, 0.7437], ["O", 0.8904, 0.6295, 0.7373], ["O", 0.1465, 0.2894, 0.8779], ["O", 0.6701, 0.4106, 0.9604], ["O", 0.4723, 0.868, 0.7045], ["O", 0.4839, 0.5431, 0.9607], ["O", 0.8247, 0.464, 0.9088], ["O", 0.0914, 0.1056, 0.809], ["O", 0.2128, 0.8172, 0.8579], ["O", 0.2808, 0.1433, 0.6504], ["Al", 0.1719, 0.9814, 0.6715], ["O", 0.8119, 0.8155, 0.8183], ["O", 0.1229, 0.9475, 0.9136], ["Al", 0.6664, 0.7668, 0.7265], ["O", 0.6999, 0.8332, 0.9555], ["Al", 0.5385, 0.8382, 0.8328], ["O", 0.3432, 0.5229, 0.8065], ["O", 0.1615, 0.8331, 0.6515], ["O", 0.3093, 0.1634, 0.8578], ["O", 0.8438, 0.0213, 0.7921], ["O", 0.88, 0.2484, 0.6529], ["Al", 0.3011, 0.9819, 0.7702], ["O", 0.5178, 0.9869, 0.6535], ["O", 0.6243, 0.5422, 0.8036], ["O", 0.5783, 0.7653, 0.8607], ["O", 0.1635, 0.4773, 0.9195], ["Al", 0.6057, 0.6666, 0.934], ["O", 0.6104, 0.4049, 0.7527], ["O", 0.9692, 0.9455, 0.6526], ["O", 0.9466, 0.4348, 0.9608], ["O", 0.1151, 0.7165, 0.9255], ["O", 0.0948, 0.6747, 0.7035], ["Al", 0.0225, 0.3407, 0.9412], ["O", 0.7938, 0.5386, 0.8499], ["O", 0.175, 0.3248, 0.6538], ["Al", 0.0498, 0.7779, 0.7254], ["O", 0.4808, 0.3371, 0.6943], ["Al", 0.7572, 0.2768, 0.9013], ["O", 0.0457, 0.284, 0.7622], ["O", 0.7144, 0.6406, 0.9108], ["O", 0.3177, 0.0062, 0.6937], ["Al", 0.9765, 0.0065, 0.7118], ["O", 0.7468, 0.2793, 0.8621], ["Al", 0.8637, 0.9905, 0.9458], ["Al", 0.5037, 0.3004, 0.9375], ["Al", 0.6293, 0.4502, 0.6709], ["O", 0.4783, 0.4517, 0.6512], ["Al", 0.6732, 0.3232, 0.7269], ["O", 0.4833, 0.9586, 0.9566], ["O", 0.3357, 0.3833, 0.7472], ["O", 0.9917, 0.1657, 0.7028], ["Al", 0.1691, 0.829, 0.8949], ["Al", 0.3447, 0.6665, 0.7928], ["O", 0.8044, 0.8584, 0.7024], ["Al", 0.7842, 0.6448, 0.822], ["Al", 0.3511, 0.5335, 0.7289], ["O", 0.8933, 0.1582, 0.9587], ["O", 0.9974, 0.5399, 0.6489], ["O", 0.7192, 0.7148, 0.7578], ["O", 0.3617, 0.7767, 0.8253], ["Al", 0.3813, 0.1689, 0.7126], ["O", 0.0522, 0.5357, 0.7553], ["O", 0.3858, 0.2963, 0.8033], ["Al", 0.9157, 0.9986, 0.8282], ["Al", 0.8465, 0.5088, 0.9462], ["Al", 0.1191, 0.4395, 0.883], ["O", 0.2297, 0.1861, 0.7021], ["O", 0.4243, 0.9362, 0.7656], ["Al", 0.0096, 0.1249, 0.7777], ["Al", 0.3554, 0.9321, 0.8351], ["Al", 0.9506, 0.506, 0.7227], ["O", 0.7612, 0.4411, 0.6967], ["O", 0.7687, 0.6401, 0.6551], ["Al", 0.0577, 0.838, 0.9462], ["O", 0.5425, 0.003, 0.8404], ["Al", 0.8117, 0.5947, 0.8879], ["Al", 0.8021, 0.8096, 0.6659], ["O", 0.397, 0.1825, 0.9631], ["O", 0.3662, 0.6685, 0.7528], ["Al", 0.1504, 0.261, 0.7293], ["O", 0.3149, 0.6823, 0.6565], ["O", 0.009, 0.015, 0.8607], ["O", 0.6867, 0.3527, 0.6486], ["O", 0.9643, 0.7536, 0.882], ["Al", 0.695, 0.1016, 0.8602], ["O", 0.436, 0.4626, 0.8586], ["O", 0.0526, 0.9032, 0.702], ["O", 0.4087, 0.3375, 0.9125], ["O", 0.1778, 0.367, 0.962], ["O", 0.59, 0.2191, 0.92], ["Al", 0.8637, 0.4201, 0.8398], ["Al", 0.4803, 0.0174, 0.6885], ["O", 0.0287, 0.4992, 0.858], ["Al", 0.1901, 0.6487, 0.8432], ["O", 0.1369, 0.8305, 0.7598], ["Al", 0.9682, 0.1428, 0.881], ["Al", 0.7172, 0.8456, 0.783], ["O", 0.2748, 0.5864, 0.8674], ["Al", 0.292, 0.8066, 0.9437], ["O", 0.314, 0.6705, 0.9605], ["O", 0.6545, 0.8923, 0.7469], ["O", 0.5539, 0.7917, 0.7977], ["Al", 0.1463, 0.6775, 0.6675], ["Al", 0.3168, 0.5256, 0.9416], ["Al", 0.0428, 0.3094, 0.68], ["Al", 0.3221, 0.3064, 0.6712], ["O", 0.97, 0.4046, 0.6951], ["O", 0.295, 0.0083, 0.8088], ["O", 0.3538, 0.9043, 0.9091], ["O", 0.9051, 0.6778, 0.9612], ["O", 0.2096, 0.4202, 0.7065], ["Al", 0.4806, 0.8524, 0.7439], ["O", 0.6396, 0.8044, 0.6541], ["Al", 0.7492, 0.5752, 0.766]]}, "definitions": "The barrier for holes is the channel's valence edge less the insulator's, and that for electrons is the insulator's conduction edge less the channel's. By our own rule, the glass's valence edge passes over one filled level for every 20 anions, which in oxides usually puts it 0.2 to 0.7 eV under the highest, and with nitrogen can put it further. Its conduction edge passes over up to as many empty levels that are spread over fewer than ten atoms.", "notes_on_the_results": {"known_limit": "Against 12 measured cases on GaN and SiC, ten of this method's conduction edges were within about 0.8 eV, as often high as low. MgO's was about 3 eV too low, and that of an oxide of Al and Ti 1.5 eV too high. So a change in the barrier for electrons between insulators was no better than predicting none. "}, "run_times": ["r²SCAN and HSE06 on the channel's crystal (4 atoms): 11 s on 16 vCPUs (Intel Xeon).", "melt, quench and vibrations of the glass with PET-MAD, 6 runs (125 atoms): 1,840 to 2,189 s each on 4 vCPUs (Intel Xeon).", "r²SCAN relaxation of the glass in the DFT code, 6 runs (125 atoms): 111 to 282 s each on 16 vCPUs (AMD EPYC, Intel Xeon).", "levels of the glass in the DFT code, once with HSE06 and twice with dielectric-dependent PBE0, 6 runs (125 atoms): 141 to 354 s each on 16 vCPUs (AMD EPYC, Intel Xeon).", "melt and quench of the insulator on the channel with PET-MAD, 10 runs (307 atoms): 891 to 2,521 s each on 16 vCPUs (AMD EPYC, Intel Xeon).", "r²SCAN relaxation of the stack in the DFT code, 10 runs (397 atoms): 236 to 641 s each on 16 vCPUs (AMD EPYC, Intel Xeon)."]}